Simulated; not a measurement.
{"formula": "Cs2Ce(BO3)2", "space_group": "R-3m", "property": "refractive index and optical absorption", "method": {"name": "r²SCAN by independent particles, moved to HSE06's gap, without excitons, local fields, phonons or spin–orbit coupling", "program": "dft", "known_error": "In our tests on 54 crystals with direct gaps over 1.2 eV, it missed the refractive index measured below the gap by 3% on average, while Abbe numbers were about a quarter too high, and absorption near the edge was often only half the measured."}, "notes": ["Local fields, which are strong in a molecule or a molecular ion, would lower the index most along its bonds, and can halve the birefringence. r²SCAN misplaces the f levels of Ce, so the transitions from or to them are unreliable.", "The onsets share the error of HSE06's gap. In our three tests on gaps that end in an empty f level, HSE06 without spin–orbit coupling lay 0 to 1.1 eV above the measured optical gap.", "The remaining notes are on the crystal's structure and ground state.", "The gap in r²SCAN is typically 20 to 30% too narrow, by our tests."], "caution": "Some of these results are doubtful; see the notes after them.", "values": {"refractive_index_at_long_wavelengths": 1.81, "electronic_permittivity": 3.27, "refractive_index_at_589_nm": 1.86, "refractive_index_at_589_nm_by_polarisation": {"across c": 1.91, "along c": 1.75}, "birefringence_at_long_wavelengths": 0.135, "birefringence_at_589_nm": 0.16, "abbe_number": 18, "onset_of_direct_absorption_at_1_per_μm_eV": 3.28, "onset_above_band_gap_eV": 0.2, "onset_of_direct_absorption_at_10_per_μm_eV": 3.81, "direct_absorption_at_589_nm_per_μm": 0, "efficiency_of_an_ideal_solar_cell_0.5_μm_thick_by_direct_absorption_percent": 2.2}, "structure": {"cell": {"a": 5.609, "c": 20.359}, "sites": [["Cs", "6c", 0, 0, 0.2119], ["Ce", "3a", 0, 0, 0], ["B", "6c", 0, 0, 0.3959], ["O", "18h", 0.1424, 0.8576, 0.6032]], "relaxed_in": "r²SCAN", "starting_structure": "a calculated one from the Alexandria database"}, "ground_state": {"method": "r²SCAN", "program": "dft", "energy_above_hull_meV_per_atom": 27, "magnetic_order": "none"}, "notes_on_the_results": {"notes": ["Every transition is moved up by 1.53 eV, which makes the least direct gap 3.08 eV, as in HSE06. That is also its band gap.", "The transition across r²SCAN's least direct gap, at Γ, is forbidden or nearly so: its Kane energy 2|p|²/m is under 0.01 eV. No transition at that point up to 3.0 eV higher has a mean Kane energy of 1 eV.", "Some polarisation reaches 1 per μm at 3.27 eV, and at 3.51 eV all of them do, a spread of 0.23 eV. By axis, it is first reached at 3.27 eV across c and 3.51 eV along c.", "Up to 10 eV, the mean ε₂, smoothed by 0.1 eV, has peaks of 2.0 at 4.0 eV, 2.8 at 5.3 eV and 2.3 at 8.5 eV.", "Sunlight (AM1.5G) offers 1.4 mA/cm² above the band gap of 3.08 eV, of which a film 500 nm thick on a mirror, with no reflection at its front, absorbs 0.9. With only the radiative loss of a perfect absorber with that gap, a film's efficiency would be 2.2%.", "Spin–orbit coupling, which is left out, narrows the band gap by 0.08 eV, and may move the onsets by as much."]}, "run_times": {"this_property": ["HSE06 single point (11 atoms, 4×4×4 k-mesh): 24 s on 16 vCPUs (Intel Xeon).", "r²SCAN single point with independent-particle optics (11 atoms, 108 k-points, 86 bands, k·p interpolation between the k-points): 44 s on 4 vCPUs (Intel Xeon).", "r²SCAN single point with independent-particle optics (11 atoms, 108 k-points, 1 k-point for the optics, 30 empty bands): 22 s on 4 vCPUs (Intel Xeon).", "Together these used 11 vCPU-minutes."]}}